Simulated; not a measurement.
{"formula": "Cu2O3", "space_group": "Fdd2", "property": "point defect", "of": {"defect": "N on O's site", "site": ["O", "16b", 0.018, 0.3318, 0.1223]}, "method": {"name": "HSE06 supercell at one k-point, with the atoms held where r²SCAN left them after a search in PBEsol, and corrected for its size", "program": "VASP 6.6.1, with our DFT code for the band gap and the permittivities, and pydefect 0.10.1 for the correction"}, "notes": ["Only the nearest neighbours are listed, so longer bonds may be left out."], "caution": "Some of these results are doubtful; see the notes after them.", "values": {"host_band_gap_eV": 1.54, "stable_charges": null, "transition_levels": [{"charges": "+2/0", "above_valence_band_eV": null, "below_conduction_band_eV": null}]}, "structure": {"cell": {"a": 9.577, "b": 11.875, "c": 3.446}, "sites": [["Cu", "16b", 0.1165, 0.2031, 0], ["O", "8a", 0, 0, 0.0763], ["O", "16b", 0.018, 0.3318, 0.1223]], "relaxed_in": "r²SCAN", "starting_structure": "a calculated one from the Alexandria database"}, "ground_state": {"method": "r²SCAN", "program": "our DFT code", "energy_above_hull_meV_per_atom": 73, "magnetic_order": "none"}, "notes_on_the_results": {"notes": ["Charges from +3 to −1 were calculated, in a supercell of 80 atoms whose images lie 9.6 Å apart. There, at one mean-value k-point, away from Γ, VASP relaxed 15 defect structures with PBEsol, and then, with r²SCAN, the best at each charge that the defect held. A relaxation stops, often at its first step in the second functional, once it is predicted to gain under 4 meV more in the first or 8 meV in the second, and that gain is counted. One that runs out of steps may have up to 50 meV left. The size correction (after Kumagai and Oba) uses a static permittivity of 11.3 to 17.8 by axis, from our DFT code's perturbation theory with r²SCAN. That functional gives this crystal a direct gap of only 0.42 eV, so the permittivity is a rough one, from a coarse k-mesh that avoids the points of high symmetry. Of two sites it is on the one that is lowest at a charge of −1, by 0.07 eV in PBEsol. Its other charges were started only there, and on another site its levels may differ.", "VASP then ran HSE06 on three of the defect's structures and on the perfect cell, with the atoms held. Those are the states that were stable in r²SCAN or might become so, and the hybrid hasn't tested any other charge. The valence-band top is the perfect cell's highest level, moved by r²SCAN's step from its k-point to the true top, and the gap of 1.5 eV is HSE06's by our DFT code.", "At a charge of +1 it was run only without spin, between two states that have spin. So a lower state there may have been missed, and the level that skips it isn't settled.", "As the Fermi level rises through the gap, the defect's charge seems to go from +2 to 0. (+2/0) isn't settled, and came out 0.27 eV above the valence-band top and 1.27 eV below the conduction-band bottom. It takes more than one electron at once, but there the charge +1 lies 0.00 eV higher, so near that a negative U isn't shown. No negative state was found to be stable in the gap.", "Counting from the valence-band top, the study from r²SCAN's energies, in the same gap, has (+1/0) at 0.91 eV.", "At a charge of 0, with one unpaired electron and 60% of the atoms' spin on one Cu, it has 1 O at 1.32 Å and 3 Cu at 1.88 to 2.01 Å, where O had 3 Cu at 1.85 to 1.88 Å, and lies 0.7 Å off the site. At a charge of +2, with one unpaired electron and 45% of the atoms' spin on one O and one Cu, it has 1 O at 1.31 Å and 3 Cu at 1.88 to 2.04 Å, where O had 3 Cu at 1.85 to 1.88 Å, and lies 0.7 Å off the site.", "At a charge of +2, HSE06 leaves a force of 1.0 eV/Å, net of any in the perfect cell, on an atom, so that state might gain up to some tenths of an eV by relaxing.", "That near the valence-band top, and at so high a charge, (+2/0) may not lie in the gap at all, given the error of the correction for the cell's size. Not every starting structure settled in the search for a distortion that traps an electron at a charge of +1, so a lower state at a charge of 0 may have been missed.", "The remaining notes are on the crystal's structure and ground state.", "In r²SCAN, a gap as narrow as this crystal's is often half the real one, or less."], "on_the_method": {"known_error": "Only two deep acceptors' levels were checked, which were 0.06 and 0.13 eV deeper than measured."}}, "run_times": {"this_property": ["Our DFT code, r²SCAN single point (10 atoms, 160 k-points): 12 s on 4 vCPUs (Intel Xeon).", "Our DFT code, HSE06 single point with band energies (10 atoms, 192 k-points, bands at 3 k-points): 3.2 min on 16 vCPUs (Intel Xeon).", "Our DFT code, r²SCAN single point with band energies (10 atoms, 192 k-points, bands at 4 k-points): 13 s on 4 vCPUs (Intel Xeon).", "Our DFT code, r²SCAN DFPT permittivity and Born charges with their ground state (10 atoms, 81 k-points): 12 min on 4 vCPUs (Intel Xeon).", "Our DFT code, r²SCAN DFPT Γ-point phonons with their ground state (10 atoms, 81 k-points): 15 min on 16 vCPUs (AMD EPYC).", "pydefect, finite-size charge corrections, 17 runs: 1 to 3 s each on 4 vCPUs, summing to 38 s.", "Its runs, timed or not, include those on the perfect crystal, and the semilocal search for the defect's structures."]}}